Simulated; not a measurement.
{"material": "amorphous B₅₈Si₄₂ at 2.351 g/cm³", "family": "covalent amorphous films", "design": {"base": "B", "second": "Si", "second_percent": 42, "third": null, "third_percent": 0, "fourth": null, "fourth_percent": 0, "packing": 99}, "nominal_atomic_percent": {"B": 58.0, "Si": 42.0}, "method": "One cell of this glass, which learned potentials quenched from the melt and DFT then relaxed. One cell's values scatter about the glass's. Springs hindered gas molecules from forming while it was hot, and where there is Si they also hinder any O from bonding to C or H. The density is an input. So fast a quench leaves far more dangling bonds than a real film has, and the composition may really crystallise or unmix. VASP then calculated the cells in r²SCAN+rVV10 at one k-point, without spin. A cell counts as relaxed if no force is over 0.15 eV/Å. A learned potential proposes how the ions follow a strain or a field, and directions in which it slides are pinned. That can leave one cell's modulus a fifth too high. The moduli are Voigt's averages, an upper bound. Neighbours are counted within 0.4 Å of the sum of their covalent radii but not across four-membered rings, and their means are over the atoms other than hydrogen. The mean bond length averages each kind of bond's median, and leaves out bonds to hydrogen. The formation energy is from the elements' crystals and molecules, whose runs had their own cutoff and k-meshes, with no correction. The electrons' responses are plain r²SCAN's. The spectrum is of independent electrons on a finer mesh, with the empty bands raised by HSE06's shift. The index is at 633 nm, from ε∞ in a finite field, with that spectrum's dispersion. A defect's absorption can pull a cell's index below √ε∞.", "check_against_measurements": {"summary": "Against measurements on deposited films, at their measured densities, this method's mean error, and its root-mean-square error in a change, were: Young's modulus 15% high and 31% (9 cases, and 4 with no value); index 31% high and 76% (10 cases, and 7 with no value); dielectric constant κ 4% low and 23% (13 cases, and 1 with no value). Over amorphous materials of all sorts, they were 1% high and 2% for 50 bond lengths, and 1% high and 13% for 53 coordination numbers. The index did no better than predicting no change. No formation energy or thermal conductivity was compared.", "properties": {"Young's modulus": {"bar": "missed, with an error in a change of 31%, against a bar of 22% and 143% for predicting no change", "least_change_taken_as_resolved": "37%"}, "dielectric constant κ": {"bar": "missed, with an error in a change of 23%, against a bar of 15% and 40% for predicting no change", "least_change_taken_as_resolved": "27%"}, "mean bond length": {"bar": "missed, with an error in a change of 2.7% among films, against a bar of 2% and 22% for predicting no change", "least_change_taken_as_resolved": "4%"}, "mean coordination number": {"bar": "missed, with an error in a change of 13% (15% among films), against a bar of 10% and 69% for predicting no change", "least_change_taken_as_resolved": "17%"}}, "failed": {"refractive index": "an error in a change of 76%, against a bar of 3.5% and 18% for predicting no change"}}, "atoms_in_the_cell": {"B": 58, "Si": 42}, "density_g_per_cm3": 2.351, "youngs_modulus_gpa": 185.4, "mean_coordination": 5.1, "mean_bond_length_angstrom": 2.014, "formation_energy_ev_per_atom": 0.285, "pressure_gpa": -4.301, "bulk_modulus_gpa": 101.848, "shear_modulus_gpa": 77.469, "hse06_gap_between_levels_at_gamma_ev": 0.606, "failures": ["It gave no response to a field. Its Born charges missed their sum rule by over 0.1 e an atom, as a stalled run's can, and it is left out."], "structure_from_the_learned_potential": {"cubic_cell_side_angstrom": 10.846, "positions_angstrom": {"B": [[8.458, 5.213, 8.399], [2.729, 1.858, 9.182], [10.037, 4.165, 2.628], [1.159, 10.348, 9.208], [0.168, 7.487, 3.062], [2.21, 1.232, 7.605], [2.236, 0.542, 10.188], [2.194, 6.082, 7.291], [5.894, 0.75, 6.671], [3.798, 7.312, 3.754], [6.908, 3.029, 3.037], [5.362, 1.072, 1.637], [2.75, 3.655, 9.16], [0.173, 5.002, 1.373], [7.711, 1.405, 3.37], [1.189, 9.008, 7.696], [2.089, 1.344, 2.47], [10.561, 4.64, 4.249], [0.904, 10.75, 7.519], [0.575, 5.497, 7.691], [5.882, 8.325, 1.309], [3.184, 7.858, 0.747], [5.35, 7.169, 7.802], [10.566, 6.711, 1.382], [6.696, 0.167, 2.486], [1.185, 8.569, 9.473], [4.512, 6.058, 2.58], [7.045, 7.872, 2.642], [2.002, 4.41, 7.661], [8.267, 0.63, 1.746], [5.552, 2.799, 1.951], [9.287, 5.453, 1.721], [10.072, 4.618, 8.469], [0.914, 4.588, 2.944], [0.307, 3.778, 7.387], [8.991, 5.238, 3.587], [6.145, 6.614, 1.755], [2.209, 7.851, 6.7], [4.464, 4.185, 9.07], [4.641, 7.022, 1.072], [0.937, 6.024, 3.984], [10.654, 3.093, 8.943], [1.509, 2.803, 8.282], [2.766, 8.232, 10.054], [7.45, 5.596, 9.719], [7.001, 3.399, 1.204], [10.109, 6.32, 8.481], [10.425, 9.716, 7.118], [5.979, 2.094, 0.368], [3.456, 8.203, 5.421], [10.24, 10.742, 8.504], [3.728, 6.704, 10.433], [2.992, 7.073, 2.237], [5.929, 1.59, 3.259], [6.743, 0.444, 0.71], [6.355, 9.363, 2.633], [1.261, 6.323, 2.273], [3.217, 4.831, 6.374]], "Si": [[0.756, 3.624, 10.702], [3.833, 9.999, 9.886], [8.785, 1.447, 5.161], [10.568, 7.353, 10.282], [6.098, 9.611, 10.566], [6.742, 8.62, 8.421], [6.006, 6.616, 3.95], [10.055, 10.623, 1.44], [4.889, 2.36, 9.49], [3.609, 10.006, 4.541], [8.013, 1.895, 0.004], [7.461, 5.285, 0.806], [1.6, 0.092, 3.918], [8.949, 7.177, 2.715], [10.814, 7.539, 6.956], [3.2, 2.982, 5.35], [1.003, 1.376, 0.811], [10.274, 9.657, 10.165], [4.239, 0.598, 7.994], [3.461, 0.346, 1.367], [4.901, 1.247, 4.988], [2.53, 6.34, 5.143], [6.869, 9.796, 6.362], [7.492, 2.007, 7.07], [7.294, 4.374, 6.785], [4.107, 9.04, 2.349], [8.751, 2.668, 2.149], [2.354, 3.19, 3.151], [10.535, 3.077, 5.582], [5.411, 7.922, 5.926], [8.432, 7.257, 9.171], [9.235, 1.649, 8.789], [1.345, 1.424, 5.789], [7.251, 4.596, 4.353], [9.278, 10.007, 5.477], [10.705, 9.463, 3.445], [4.099, 4.154, 2.034], [5.458, 5.938, 9.469], [10.04, 6.637, 4.803], [5.054, 5.073, 7.244], [3.468, 7.436, 8.34], [3.305, 4.776, 10.743]]}}, "structure_relaxed_by_dft": {"cubic_cell_side_angstrom": 10.846, "positions_angstrom": {"B": [[8.469, 5.242, 8.42], [2.762, 1.837, 9.162], [10.045, 4.142, 2.645], [1.176, 10.344, 9.218], [0.129, 7.465, 3.096], [2.289, 1.297, 7.544], [2.252, 0.54, 10.195], [2.168, 6.06, 7.238], [5.898, 0.74, 6.68], [3.786, 7.357, 3.717], [6.915, 3.029, 3.026], [5.339, 1.086, 1.623], [2.795, 3.629, 9.154], [0.181, 4.999, 1.399], [7.694, 1.387, 3.357], [1.199, 8.974, 7.688], [2.066, 1.347, 2.469], [10.565, 4.601, 4.269], [0.95, 10.736, 7.523], [0.578, 5.494, 7.74], [5.904, 8.317, 1.267], [3.249, 7.871, 0.736], [5.395, 7.196, 7.796], [10.559, 6.709, 1.435], [6.656, 0.146, 2.475], [1.128, 8.541, 9.454], [4.499, 6.111, 2.561], [7.043, 7.883, 2.625], [2.0, 4.406, 7.652], [8.246, 0.619, 1.722], [5.544, 2.823, 1.946], [9.283, 5.439, 1.764], [10.144, 4.614, 8.528], [0.921, 4.569, 2.97], [0.313, 3.763, 7.383], [8.985, 5.208, 3.598], [6.155, 6.602, 1.717], [2.269, 7.8, 6.732], [4.463, 4.245, 9.076], [4.699, 7.047, 0.964], [0.934, 6.018, 4.005], [10.666, 3.062, 8.941], [1.505, 2.813, 8.283], [2.688, 8.2, 10.066], [7.435, 5.596, 9.723], [7.01, 3.403, 1.203], [10.078, 6.281, 8.559], [10.444, 9.779, 7.059], [5.981, 2.119, 0.364], [3.507, 8.207, 5.445], [10.224, 10.735, 8.479], [3.695, 6.707, 10.375], [2.897, 7.121, 2.217], [5.909, 1.59, 3.254], [6.719, 0.452, 0.688], [6.297, 9.343, 2.635], [1.267, 6.309, 2.297], [3.216, 4.845, 6.369]], "Si": [[0.781, 3.627, 10.709], [3.816, 9.986, 9.84], [8.771, 1.45, 5.149], [10.531, 7.338, 10.345], [6.078, 9.621, 10.536], [6.766, 8.641, 8.398], [6.004, 6.614, 3.91], [10.038, 10.579, 1.405], [4.846, 2.423, 9.525], [3.602, 10.0, 4.57], [8.005, 1.876, 10.84], [7.484, 5.293, 0.811], [1.611, 0.054, 3.871], [8.914, 7.146, 2.757], [0.003, 7.507, 7.022], [3.196, 2.947, 5.402], [0.989, 1.345, 0.802], [10.246, 9.627, 10.126], [4.277, 0.608, 7.995], [3.443, 0.382, 1.371], [4.91, 1.242, 5.001], [2.561, 6.358, 5.116], [6.914, 9.81, 6.326], [7.484, 2.005, 7.046], [7.3, 4.377, 6.794], [4.082, 9.052, 2.321], [8.754, 2.642, 2.144], [2.347, 3.172, 3.192], [10.534, 3.038, 5.591], [5.453, 7.927, 5.912], [8.437, 7.3, 9.253], [9.217, 1.645, 8.763], [1.268, 1.289, 5.809], [7.224, 4.6, 4.345], [9.287, 10.02, 5.416], [10.692, 9.468, 3.427], [4.092, 4.191, 2.093], [5.472, 5.995, 9.474], [10.042, 6.58, 4.843], [5.061, 5.123, 7.269], [3.548, 7.609, 8.359], [3.271, 4.787, 10.764]]}}, "run_times": ["melt and quenches on learned NEPs in LAMMPS, and an anneal on PET-MAD-S 1.6, 6 runs (100 atoms): 4,937 to 6,107 s each on 4 vCPUs (AMD EPYC).", "r²SCAN+rVV10 relaxation in VASP, 6 runs (100 atoms): 216 to 1,546 s each on 16 vCPUs (AMD EPYC, Intel Xeon).", "r²SCAN response to a field in VASP, with no result, 2 runs: 35 to 40 s each on 16 vCPUs (AMD EPYC).", "r²SCAN+rVV10 elastic constants in VASP, with no result: 256 s on 16 vCPUs (AMD EPYC).", "HSE06 levels in VASP, 4 runs (100 atoms): 44 to 60 s each on 16 vCPUs (AMD EPYC, Intel Xeon).", "r²SCAN optical spectrum in VASP, 4 runs (100 atoms): 162 to 674 s each on 16 vCPUs (AMD EPYC, Intel Xeon).", "r²SCAN response to a field in VASP, 2 runs (100 atoms): 1,306 to 1,549 s each on 16 vCPUs (AMD EPYC).", "r²SCAN+rVV10 force constants in VASP (100 atoms): 462 s on 16 vCPUs (Intel Xeon).", "r²SCAN+rVV10 elastic constants in VASP, 5 runs (100 atoms): 404 to 1,153 s each on 16 vCPUs (AMD EPYC, Intel Xeon).", "a step, with no result: 4,400 s on 16 vCPUs (AMD EPYC)."]}